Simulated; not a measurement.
{"formula": "V2Ru3Ge2", "space_group": "R3m", "property": "dielectric response", "method": {"name": "r²SCAN perturbation theory, at 0 K", "program": "dft", "known_error": "In our tests against measurements, in r²SCAN, electronic permittivities were typically 5% off (81 crystals)."}, "notes": ["The remaining notes are on the crystal's structure and ground state.", "In an intermetallic compound, boride, carbide or silicide of a transition metal, the gap in r²SCAN can be too wide as well as too narrow."], "caution": "Some of these results are doubtful; see the notes after them.", "values": {"static_permittivity": null, "electronic_permittivity": null, "ionic_permittivity": null, "refractive_index": null, "principal_refractive_indices": null, "birefringence": null, "reflectance_below_the_gap": null, "electronic_polarisability_Å3_per_formula_unit": null, "static_permittivity_tensor": null, "electronic_permittivity_tensor": null, "born_charges_e": null, "infrared_active_frequencies_cm-1": null, "permittivity_that_each_adds": null, "other_optical_frequencies_cm-1": null, "highest_polar_longitudinal_frequency_cm-1": null}, "structure": {"cell": {"a": 4.164, "c": 20.219}, "sites": [["V", "3a", 0, 0, 0], ["V", "3a", 0, 0, 0.4894], ["Ru", "3a", 0, 0, 0.1208], ["Ru", "3a", 0, 0, 0.6182], ["Ru", "3a", 0, 0, 0.87], ["Ge", "3a", 0, 0, 0.2539], ["Ge", "3a", 0, 0, 0.7401]], "relaxed_in": "r²SCAN", "starting_structure": "a calculated one from the Open Quantum Materials Database"}, "ground_state": {"method": "r²SCAN", "program": "dft", "energy_above_hull_meV_per_atom": 12, "magnetic_order": "none"}, "notes_on_the_results": {"notes": ["The k-mesh may be coarse for the vibrations. It wasn't refined further, since a small error in their forces would change the static permittivity by under 4%.", "The numbers that follow are only as calculated, and are too unsure to count as results. In r²SCAN the gap is only 0.06 eV, under our limit of 0.1 eV, below which the response to a field may not be converged.", "Electronic permittivity ε∞, with the ions held: 34.41 in the plane of a and b and 32.89 along c, with a mean of 33.90. Well below the gap and above the vibrations, the mean gives a refractive index of 5.823, and the birefringence is 0.131, with the lower index for a field along c. The least direct gap is only 0.74 eV in r²SCAN, whose gaps are usually too narrow, so the electronic permittivity and the figures that grow with it may be too large. In our tests r²SCAN's ε∞ was 7% above measurement in GaAs, but 29% in Cu₂O, whose band edge has d states.", "Born charges in e, as means over directions, with their range over an element's sites: V +5.92 to +7.38, Ru −7.98 to −4.79, Ge +3.32 to +3.79.", "Static permittivity, with the ions free and the cell held: 76.2 in the plane of a and b and 65.5 along c, with a mean of 72.7. Of the 38.8 that the ions add to the mean permittivity, 8.15 comes from the vibration at 207 cm⁻¹ (kinetic energy 68% V and 27% Ge), 5.69 from that at 197 cm⁻¹ (68% Ru and 28% V) and 5.63 from that at 174 cm⁻¹ (43% Ru, 29% Ge and 28% V). The lowest vibration that adds 0.1 or more is at 133 cm⁻¹ (47% Ge and 45% Ru), and adds 3.06. The polar vibrations' mean frequency, weighted by what each adds and taken over inverse squares, is 199 cm⁻¹.", "Optical vibrations at Γ, without the longitudinal shift, in cm⁻¹: 133* (×2), 174* (×2), 174*, 197*, 207* (×2), 227* (×2), 230*, 242* (×2), 251*, 255*, 267* (×2), 287*. Those marked * are infrared-active. The lowest optical vibration's kinetic energy is 47% Ge and 45% Ru, and the highest one's 86% V and 11% Ru. With the field that a long polar wave brings, the highest frequency in any direction is 335 cm⁻¹, and that vibration's kinetic energy is 50% V, 39% Ru and 12% Ge."]}, "run_times": {"this_property": ["r²SCAN DFPT Γ-point phonons, permittivity and Born charges with their ground state (7 atoms, 392 k-points, further k-points of its own for the field's response): 96 s on 16 vCPUs (Intel Xeon)."]}}